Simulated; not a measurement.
{"what": "The passage of one Sb atom through monolayer 1H-MoS₂ with O in place of both S atoms of one column.", "series": ["Metals through monolayer 1H-MoS₂ with O in place of both S atoms of one column (the metal changes)", "Sb through openings in monolayer 1H-MoS₂ (the opening changes)"], "method": "Plane-wave PAW DFT in our DFT code, with a smooth cutoff about 540 eV, Gaussian smearing of 0.01 eV, a dipole correction and a search for lower electronic states at each minimum and top. Structures, and every value that names no other method, are from r²SCAN+rVV10 on Γ alone, at its own lattice constant. The values of HSE06+rVV10, rev-vdW-DF2, RPBE are single points at those structures, and not their own minima or saddles. HSE06's rVV10 has our DFT code's own fitted damping. RPBE has no dispersion. Each value under energies includes the change that r²SCAN+rVV10 gave on a Γ-centred 3×3 k-mesh. The periodic cell is neutral, with one guest, and the sheet free-standing, with no substrate, metal film or field. Energies are static, with no zero-point or thermal terms, and with collinear spin and no spin–orbit coupling.", "search": "The learned potential PET-MAD-S 1.6 proposed the structures: it dropped the atom on up to ten spots of each face (or of one, where they're alike) and put it at 16 random places in the sheet, all within 2.4 Å of the defect's middle, and relaxed 13 ways through, of which 2 had their minima relaxed in DFT. The minima and tops given here were then relaxed in r²SCAN+rVV10, with every atom free and the cell fixed, the tops by a climbing elastic band. The atom was also dropped into the widest channel in r²SCAN+rVV10 itself. The path is the lowest over all those hops, which may be joined through copies by symmetry. Hops that looked far lower than the highest weren't climbed. No path was tried on which the atom stays behind in place of one of the sheet's, so a lower route may exist. The landings and the path were chosen on the coarser k-mesh. In choosing the deepest minimum, one more within 0.15 eV of the lowest was also compared on the finer one.", "lab_check": "The barriers are unchecked, as we found no measured one for a metal's passage through a known opening. Against related measurements, mostly on supported sheets or bulk crystals, r²SCAN+rVV10 missed two of our marks. Taking a top under the free atom's energy plus 0.3 eV as passable, it gave 4 of 5 reported outcomes (3 of them inferred with DFT's help), but not the only one that was blocked, Au at bilayer silica. For K on graphene it gave a binding 46% (0.46 eV) stronger, and a height just over 7% lower, than those on graphite, against marks of 25% and 7%. It met our marks on 6 bond lengths in graphene's holes (1.2% off on average; 4 are EXAFS fits of N-doped carbon powders) and on adatoms' sites and magnetism (5 of 6 right, but not Co's site).", "known_errors": "The search can miss a lower path or minimum. A second one, with other random starts and twice the effort, moved 5 of 58 random cases' barriers by over 0.1 eV: one down by 0.4 eV (53%), and four up by 8 to 14%. Another learned potential led DFT to a barrier over 0.1 eV lower in 2 of 27 (by 4 to 5%), and to such a deeper minimum in 1 of 28 (by 7% of its binding). Cells about twice as large moved 10 barriers by 0.05 eV on average (1.5% of their mean, but 45% of the smallest), and their binding energies by up to 7%, though the cases that depend most on the k-mesh weren't among them. In 4 cases VASP, on the same structures, differed by up to 0.02 eV in the barrier (at most 8%) and up to 0.13 eV in the binding energy (29% of that one).", "definitions": "A minimum counts if the guest has pulled none of the sheet's atoms from its place and lies within 3.2 Å of the defect's axis, or else only where no other was found. A landing is the lowest such one that an atom dropped from that side relaxed into, which can lie within the sheet, or at which the proposed paths stopped at over 2.1 Å from the middle on that side, if the way from there has the same top. A barrier is the path's top over that landing, so it leaves out the energy to get away again afterwards. The binding energy is the free atom's and the empty sheet's, less that of the deepest minimum that counts, which needn't lie on the path. A height is over the sheet's middle plane, as that lies about the atom. The solid metal is rhombohedral Sb.", "doubts": ["Some of these results are doubtful; see the notes after them."], "empty_sheet": {"cell": "Mo27S52O2", "unstrained_lattice_constant_A": 3.172, "faces_are_alike": true, "widest_straight_channel_radius_to_the_nuclei_A": 1.77, "cell_moment_muB": {"r²SCAN+rVV10": 0.0, "HSE06+rVV10": 0.0, "rev-vdW-DF2": 0.0, "RPBE": 0.0}, "highest_filled_and_lowest_empty_level_from_the_upper_vacuum_eV": {"r²SCAN+rVV10": [-6.11, -4.48], "HSE06+rVV10": [-6.43, -4.36]}, "about": "This is the lowest form that was found from starts near the plain cut. One whose atoms have hopped to other sites could be lower.", "largest_move_as_the_opening_relaxed_A": 0.16}, "free_atom_moment_muB": {"r²SCAN+rVV10": 3.0, "HSE06+rVV10": 3.0, "rev-vdW-DF2": 3.0, "RPBE": 3.0}, "outcome": "In r²SCAN+rVV10 the cell's moment is 3 μB at the upper landing and 1 at the top, so the barrier assumes that the spin changes freely on the way.", "energies": {"barrier_from_above_eV": {"r²SCAN+rVV10": 6.1, "HSE06+rVV10": 5.19, "rev-vdW-DF2": 5.86, "RPBE": 6.46}, "binding_energy_eV": {"r²SCAN+rVV10": 0.35, "HSE06+rVV10": 0.38, "rev-vdW-DF2": 0.42, "RPBE": -0.11}, "top_over_the_free_atom_eV": {"r²SCAN+rVV10": 5.75, "HSE06+rVV10": 4.81, "rev-vdW-DF2": 5.44, "RPBE": 6.58}, "deepest_minimum_over_the_solid_metal_eV": {"r²SCAN+rVV10": 2.44}, "top_over_the_solid_metal_eV": {"r²SCAN+rVV10": 8.54}, "deepest_minimum_over_an_adatom_on_the_perfect_sheet_eV": {"r²SCAN+rVV10": -0.07, "HSE06+rVV10": -0.07, "rev-vdW-DF2": 0.08, "RPBE": -0.09}, "top_over_an_adatom_on_the_perfect_sheet_eV": {"r²SCAN+rVV10": 6.03, "HSE06+rVV10": 5.11, "rev-vdW-DF2": 5.94, "RPBE": 6.38}}, "agreement": {"barrier_from_above": "The 4 functionals span 1.27 eV (21% of r²SCAN+rVV10's value), and agree on the sign.", "binding_energy": "The 4 functionals span 0.53 eV (151% of r²SCAN+rVV10's value), and differ in sign.", "top_over_the_free_atom": "The 4 functionals span 1.77 eV (31% of r²SCAN+rVV10's value), and agree on the sign."}, "rates": {"about": "log₁₀ of the passages a second of an atom at the upper landing, by Arrhenius's law with an assumed, and not calculated, attempt frequency of 10¹³ per second. It leaves out getting away on the far side, and the atom's leaving by easier ways.", "at_100_C": {"r²SCAN+rVV10": -69.4, "HSE06+rVV10": -57.1, "rev-vdW-DF2": -66.1, "RPBE": -74.2, "spread_in_decades": 17.2}, "at_400_C": {"r²SCAN+rVV10": -32.7, "HSE06+rVV10": -25.9, "rev-vdW-DF2": -30.9, "RPBE": -35.4, "spread_in_decades": 9.5}}, "landing_from_above": {"height_A": 4.09, "nearest_neighbours_A": {"O": [2.91]}, "guest_hirshfeld_moment_muB": 2.62, "guest_bader_charge_e": 0.14, "largest_move_of_a_sheet_atom_A": 0.01, "cell_moment_muB": {"r²SCAN+rVV10": 3.0, "HSE06+rVV10": 3.0, "rev-vdW-DF2": 3.0, "RPBE": 3.0}, "highest_filled_and_lowest_empty_level_from_the_upper_vacuum_eV": {"r²SCAN+rVV10": [-5.41, -4.46], "HSE06+rVV10": [-5.64, -4.36]}}, "top_of_the_path": {"height_A": 0.48, "nearest_neighbours_A": {"O": [1.97, 2.05], "Mo": [2.51, 2.67, 2.67]}, "guest_hirshfeld_moment_muB": 0.15, "guest_bader_charge_e": 1.19, "sheet_bonds_opened": ["Mo–O from 2.06 to 4.44 Å", "Mo–O from 2.06 to 3.88 Å"], "sheet_bonds_made": ["Mo–S from 4.10 to 2.48 Å", "Mo–S from 4.10 to 2.52 Å"], "largest_move_of_a_sheet_atom_A": 1.69, "cell_moment_muB": {"r²SCAN+rVV10": 1.0, "HSE06+rVV10": 1.0, "rev-vdW-DF2": 1.0, "RPBE": 1.0}, "highest_filled_and_lowest_empty_level_from_the_upper_vacuum_eV": {"r²SCAN+rVV10": [-4.94, -4.67], "HSE06+rVV10": [-5.13, -4.54]}, "energy_of_bending_the_sheet_alone_eV": 7.89}, "path": {"about": "From above to below, in r²SCAN+rVV10, without the finer mesh. Energies count from the landing from above, and the images' include the smearing's entropy.", "steps": [{"minimum_eV": 0.0, "height_A": 4.09, "nearest_neighbours_A": {"O": [2.91]}}, {"hop": "climbed", "top_eV": 6.04, "images_height_A": [4.09, 3.55, 2.92, 2.53, 2.25, 1.9, 1.2, 0.48, 0.0], "images_eV": [0.0, 0.15, 0.84, 0.73, 2.48, 4.13, 5.6, 6.04, 5.81], "images_cell_moment_muB": [3.0, 3.0, 1.0, 1.0, 1.0, 1.0, 1.0, 1.0, 1.0], "its_dips_relaxed": [{"minimum_eV": 0.61, "height_A": 2.58, "nearest_neighbours_A": {"O": [1.99], "Mo": [2.85]}}]}, {"minimum_eV": 5.81, "height_A": 0.0, "nearest_neighbours_A": {"O": [1.99, 1.99], "Mo": [2.46, 2.5, 2.94, 2.97]}}, {"hop": "a copy of another by symmetry", "top_eV": 6.04, "images_height_A": [-0.0, -0.48, -1.2, -1.9, -2.25, -2.53, -2.92, -3.55, -4.09], "images_eV": [5.81, 6.04, 5.6, 4.13, 2.48, 0.73, 0.84, 0.15, 0.0], "images_cell_moment_muB": [1.0, 1.0, 1.0, 1.0, 1.0, 1.0, 1.0, 3.0, 3.0], "its_dips_relaxed": [{"minimum_eV": 0.61, "height_A": -2.58, "nearest_neighbours_A": {"O": [1.99], "Mo": [2.85]}}]}, {"minimum_eV": 0.0, "height_A": -4.09, "nearest_neighbours_A": {"O": [2.91]}}], "crosses_this_far_from_the_axis_A": 1.1, "higher_paths_tops_eV": [6.21]}, "structures": {"about": "Cartesian positions in Å, from r²SCAN+rVV10, of the guest and of 24 of the sheet's atoms about its way.", "cell": [[14.276, 8.242, 0.0], [-14.276, 8.242, 0.0], [0.0, 0.0, 17.0]], "empty": ["Mo 3.14 -1.81 0.00", "Mo 1.46 0.84 0.00", "S 3.10 0.01 1.55", "S 3.10 0.01 -1.55", "Mo -1.46 0.84 0.00", "O 0.00 0.00 1.17", "O 0.00 0.00 -1.17", "Mo -3.16 3.63 0.00", "S -1.56 2.68 1.55", "S -1.56 2.68 -1.55", "Mo 0.00 3.63 0.00", "S 1.56 2.68 1.55", "S 1.56 2.68 -1.55", "Mo 3.16 3.63 0.00", "Mo -1.57 -4.55 0.00", "Mo -3.14 -1.81 0.00", "S -1.54 -2.69 1.55", "S -1.54 -2.69 -1.55", "Mo 0.00 -1.69 0.00", "S 1.54 -2.69 1.55", "S 1.54 -2.69 -1.55", "Mo -4.72 0.92 0.00", "S -3.10 0.01 1.55", "S -3.10 0.01 -1.55"], "landing_from_above": ["Sb -0.01 0.00 4.08", "Mo 3.14 -1.81 0.00", "Mo 1.47 0.85 -0.01", "S 3.10 0.02 1.55", "S 3.10 0.01 -1.56", "Mo -1.47 0.85 -0.01", "O 0.00 0.00 1.17", "O 0.00 0.00 -1.18", "Mo -3.16 3.63 0.00", "S -1.56 2.67 1.55", "S -1.56 2.68 -1.56", "Mo 0.00 3.63 0.00", "S 1.56 2.67 1.55", "S 1.56 2.68 -1.56", "Mo 3.16 3.63 0.00", "Mo -1.57 -4.55 0.00", "Mo -3.14 -1.81 0.00", "S -1.53 -2.69 1.55", "S -1.54 -2.69 -1.56", "Mo 0.00 -1.69 -0.01", "S 1.53 -2.69 1.55", "S 1.54 -2.69 -1.56", "Mo -4.72 0.92 0.00", "S -3.10 0.02 1.55", "S -3.10 0.01 -1.56"], "top_of_the_path": ["Sb -0.81 0.47 0.61", "Mo 3.27 -1.89 0.01", "Mo 1.80 0.78 0.13", "S 3.38 -0.08 1.62", "S 3.23 -0.05 -1.56", "Mo -2.93 1.69 0.03", "O 0.68 -0.39 1.57", "O 0.31 -0.18 -0.97", "Mo -3.16 4.13 -0.02", "S -1.68 3.09 1.64", "S -1.58 2.91 -1.52", "Mo 0.04 3.73 0.06", "S 1.61 2.70 1.62", "S 1.56 2.63 -1.46", "Mo 3.16 3.60 0.03", "Mo -1.54 -4.54 0.03", "Mo -3.21 -1.90 0.06", "S -1.54 -2.75 1.62", "S -1.50 -2.67 -1.46", "Mo 0.23 -1.95 0.13", "S 1.76 -2.88 1.62", "S 1.66 -2.77 -1.56", "Mo -5.15 0.67 -0.02", "S -3.51 -0.09 1.64", "S -3.31 -0.08 -1.52"]}, "notes_on_the_results": {"doubts": ["The program couldn't confirm that the top is a first-order saddle."]}, "run_times": ["relaxation with r²SCAN+rVV10 in our DFT code (3 atoms): 6 s on 8 vCPUs (AMD EPYC).", "starting structures, relaxed by the learned potential PET-MAD-S 1.6 (81 atoms): 46 s on 4 vCPUs (AMD EPYC).", "r²SCAN+rVV10 relaxations in our DFT code, with searches for lower electronic states, 12 runs (81 to 82 atoms): 117 to 934 s each on 16 vCPUs (AMD EPYC, Intel Xeon).", "a search for resting places and paths, by the learned potential PET-MAD-S 1.6 (82 atoms): 1,694 s on 8 vCPUs (AMD EPYC).", "r²SCAN+rVV10 climbing elastic band in our DFT code, with a search for lower electronic states at its top, 2 runs (82 atoms): 2,113 to 3,955 s each on 16 vCPUs (Intel Xeon).", "single points in our DFT code, with searches for lower electronic states, by r²SCAN+rVV10, rev-vdW-DF2, RPBE, 5 runs (1 to 82 atoms): 119 to 1,289 s each on 16 vCPUs (AMD EPYC, Intel Xeon, Intel Xeon 6975P-C).", "HSE06+rVV10 single point in our DFT code, started from r²SCAN+rVV10's, with searches for lower electronic states, 2 runs (82 atoms): 69 to 75 s each on one H100.", "single points in our DFT code, with searches for lower electronic states, by r²SCAN+rVV10 (81 atoms): 225 s on 16 vCPUs (Intel Xeon).", "HSE06+rVV10 single point in our DFT code, started from r²SCAN+rVV10's, with searches for lower electronic states, 2 runs (1 to 81 atoms): 12 to 44 s each on one H200.", "r²SCAN+rVV10 relaxation of the solid metal in our DFT code (2 atoms): 28 s on 8 vCPUs (AMD EPYC)."]}